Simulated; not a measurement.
{"formula": "ZnInGaO4", "space_group": "Cmcm", "property": "vacancy", "of": {"defect": "In vacancy", "charge": 0}, "method": {"name": "r²SCAN supercell, relaxed in a fixed cell", "program": "dft", "known_error": "In 25 pure metals the vacancy's energy was 0.3 eV from the measured one on average and up to 1.1 eV off, and five vacancies other than O's in compounds with a gap were 0.2 to 1.1 eV too low; no alloy or metallic compound was checked, and of magnetic compounds only two oxides, whose O vacancies were 0.3 and 0.9 eV too high."}, "notes": ["Only the neutral defect was calculated, though in a crystal with a gap a charged one may cost less.", "The remaining notes are on the crystal's structure and ground state.", "The gap of an oxide of Zn, Cd, In or tetravalent Sn in r²SCAN is often half the real one."], "caution": "The crystal's structure or ground state is in some doubt; see the notes after the results.", "values": {"formation_energy_with_its_atom_put_in_its_element_eV": null, "element_as": null, "change_of_net_moment_muB": null}, "structure": {"cell": {"a": 5.797, "b": 8.96, "c": 6.419}, "sites": [["Zn", "4c", 0, 0.3383, 0.25], ["In", "4a", 0, 0, 0], ["Ga", "4c", 0, 0.6536, 0.25], ["O", "8f", 0, 0.2367, 0.5119], ["O", "8g", 0.2389, 0.5086, 0.25]], "relaxed_in": "r²SCAN", "starting_structure": "a calculated one from the Alexandria database"}, "ground_state": {"method": "r²SCAN", "program": "dft", "energy_above_hull_meV_per_atom": 62, "magnetic_order": "none"}, "notes_on_the_results": {"notes": ["Its energy isn't settled. Of the 67 atoms over 5.0 Å away, it moves 1 by more than the 0.5 Å that is allowed. The largest such move is Zn's 1.63 Å, so the supercell may be too small for it, or the crystal unstable. With the atom put back, the supercell doesn't return to the crystal's state, but stays 0.39 eV above it. In a supercell of 112 atoms that repeats every 11.6 Å, the calculation gave 8.95 eV for the vacancy, against tetragonal In (space group I4/mmm). Relaxed again without the vacancy, the supercell stays 0.39 eV above the undistorted crystal, so the vacancy is set against the undistorted one, with only 0.05 eV taken off for that. The cell's net moment changed by 1.00 μB. A lone vacancy's energy in this crystal may be very different, so nothing here counts as a value. A learned potential (PET-OMat) gave DFT its first guess. Six further starting structures for DFT had a new bond between two of the vacancy's anions, or one anion moved into the empty site. Those gave no clearly lower form.", "The remaining notes are on the crystal's structure and ground state.", "Another structure of this formula, one from the Materials Project in space group R3m, lies 40 meV per atom below the crystal."]}, "run_times": {"this_property": ["The learned potential PET-OMat, relaxations of a supercell with a vacancy (111 atoms, 1 defect position): 2.4 min on 16 vCPUs (AMD EPYC).", "r²SCAN relaxation in a fixed cell, 17 runs (8 k-points): from 39 s (111 atoms, 5 steps) to 5.2 min (111 atoms, spin-polarised, 14 steps) on 16 vCPUs (AMD EPYC), summing to 40 min.", "r²SCAN single point, 21 runs: from 40 s (111 atoms, 8 k-points, spin-polarised) to 3.1 min (111 atoms, 16 k-points, spin-polarised) on 16 vCPUs (AMD EPYC), summing to 28 min.", "r²SCAN single point, 2 runs (14 atoms): 9 s (64 k-points) and 12 s (128 k-points) on 4 vCPUs (AMD EPYC).", "Together these used 19 vCPU-hours.", "Its runs, timed or not, include those on the perfect crystal, but not any shared ones behind its element's energy."]}}